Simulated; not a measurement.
{"what": "Decomposition of CHCCHO in the gas", "formula": "C3H2O", "about": "The first step by which one uncharged molecule falls into two, in the gas, which competes with atomic layer deposition. Routes of several steps, chains of radicals, reactions between molecules and those on surfaces weren't searched, and any of them can be far faster. The molecule is a precursor, a co-reactant or a possible by-product of a cycle that deposits a conductor, and may never have been made. Formulas show which atoms are joined, and no multiple bonds.", "method": {"program": "The DFT code, in Gaussian basis sets, with all electrons and scalar relativity (X2C), but for the values that are marked as in plane waves.", "search": "The learned potential OrbMol-v2 searched each species' shapes, conformers and spins. It also ranked the breaking of every bond outside a ring, and the usual eliminations, in which an atom or group moves through a ring of up to six to another that then leaves. It sought the saddles of up to six with low products. DFT followed the loss of each ligand from a metal, and what the potential found likeliest of the rest. Retro-ene steps, those that break two bonds of a ring, and most within one alkyl group weren't searched.", "structures": "The lowest few forms of each low spin, and the saddles, were relaxed in PBE0-D3(BJ), which also gave the harmonic vibrations. That used x2c-TZVPPall on C and H, and the energies' basis on other atoms.", "energies": "Single points on those structures, each with a search for lower electronic states, in x2c-TZVPPall (quadruple zeta from K on) with added diffuse functions, and with no counterpoise correction. Open shells are unrestricted, and so is a singlet where that lowers it. Each species has the spin that is lowest in ωB97M-V, which is the main method, and a saddle has the molecule's. ωB97M(2) is a double hybrid, which can fail badly for a partly filled d shell.", "CCSD(T)": "On restricted Hartree–Fock orbitals, in x2c-TZVPPall, plus MP2's change on going to x2c-QZVPPall with added diffuse functions. Hf to Hg instead have cc-pwCVTZ-PP and cc-pwCVQZ-PP, with core potentials. The valence is correlated, with any shells just under it. It isn't extrapolated to a complete basis.", "plane_waves": "Four functionals that are used on metals' surfaces are shown for comparison, and enter no rate. They are PAW single points on the same structures and spins, with 10 Å or more between periodic images, and cutoffs centred on 510 or 570 eV. RPBE has no dispersion, and optB88-vdW is close kin to rev-vdW-DF2, so their agreement shows little.", "thermal_terms": "An ideal gas of rigid rotors with unscaled harmonic vibrations, in one conformer. The entropy of modes under about 100 cm⁻¹ is damped by Grimme's formula. All the methods share these terms, and the spin–orbit shift.", "charges_and_bond_orders": "Intrinsic charges come from the DFT code's own form of intrinsic atomic orbitals, and bond orders are Wiberg–Mayer indices in similar orbitals.", "rates": "A channel with a saddle has transition-state theory's rate, with no tunnelling. One without is a rough ceiling, as no path was calculated: the equilibrium constant, times the rate at which its products would rejoin at every collision of hard spheres 5 Å across. That ceiling and kT/h cap every channel. A barrier to rejoining, a change of spin or the need to line up can make the real rate lower by powers of ten. Each is then slowed to 100 Pa of N2 by Lindemann and Hinshelwood's formula, with strong collisions and harmonic states. They're forward rates alone, and an error of 10 kJ/mol changes one 8-fold at 300 °C. The shared entropies' error can be tenfold too, and isn't in the spread."}, "check_against_measurements": "On 36 measured main-group bond enthalpies (nearly all to H, halogens or alkyls, and none of them to Ga or In), ωB97M-V is off by a mean of 10 kJ/mol (3.1%), and passes the marks that were set beforehand. Against 5 measured rates of silanes' and aluminium alkyls' eliminations at high pressure, the rates were off by a mean factor of 18.1 in ωB97M-V, 19.8 in PBE0-D3(BJ) and 86.0 in r²SCAN-D4. As free-energy barriers, in ωB97M-V, 8 differences between them of over 0.2 eV (0.68 on average) were 29% off, and 100% had the right sign. So ωB97M-V missed our pass mark (tenfold, with differences under 50% off and 85% right in sign). No transition metal's rate was checked, nor the slowing at low pressure.", "searched": {"starts_of_the_molecule": 32, "channels_ranked_by_the_learned_potential": 5, "saddles_sought": 0, "saddles_that_it_found": 0}, "doubts": ["A molecule with a ring or a multiple bond often falls apart fastest by a shift of hydrogen, a retro-ene step or its ring's opening, which the total lacks."], "channels": [{"reaction": "CHCCHO → CHCCO + H", "how": "a covalent bond breaks", "products_less_the_molecule": {"enthalpy_at_298_K_kJ_per_mol": {"ωB97M-V": 370.6, "PBE0-D3(BJ)": 342.4, "r²SCAN-D4": 329.5, "ωB97M(2)": 375.6, "CCSD(T)": 378.0}, "agreement": "They agree on its sign, and span 48 kJ/mol, or 13% of ωB97M-V's.", "the_same_in_plane_waves": {"rev-vdW-DF2": 339.4, "r²SCAN+rVV10": 330.4, "optB88-vdW": 337.3, "RPBE": 319.0}, "PBE0-D3(BJ)_entropy_at_298_K_and_1_bar_J_per_mol_K": 114}, "ceiling_on_the_forward_rate_at_300_°C": {"log10_per_s_in_100_Pa_of_N2": {"ωB97M-V": -17.9, "PBE0-D3(BJ)": -15.6, "r²SCAN-D4": -14.6, "ωB97M(2)": -18.3, "CCSD(T)": -18.5}, "in_ωB97M-V": {"at_high_pressure": {"log10_per_s": -17.1, "Arrhenius_energy_kJ_per_mol": 373, "log10_of_the_prefactor_per_s": 16.9}, "log10_of_the_share_of_10_Pa_of_this_reactant_that_this_step_alone_would_split_at_equilibrium": -11.8}}}], "these_channels_together": {"conditions": "10 Pa of the vapour in 100 Pa of N2. In ωB97M-V at 300 °C the fastest is CHCCHO → CHCCO + H, which has only a ceiling. It's for single molecules, with no oligomer counted.", "fastest_of_them_at_300_°C": "the same in every method", "log10_of_the_ceiling_on_the_forward_rate_per_s": {"100 °C": {"ωB97M-V": -35.6, "PBE0-D3(BJ)": -31.8, "r²SCAN-D4": -30.1, "ωB97M(2)": -36.2, "CCSD(T)": -36.6}, "200 °C": {"ωB97M-V": -24.8, "PBE0-D3(BJ)": -21.9, "r²SCAN-D4": -20.7, "ωB97M(2)": -25.3, "CCSD(T)": -25.6}, "300 °C": {"ωB97M-V": -17.9, "PBE0-D3(BJ)": -15.6, "r²SCAN-D4": -14.6, "ωB97M(2)": -18.3, "CCSD(T)": -18.5}, "400 °C": {"ωB97M-V": -13.2, "PBE0-D3(BJ)": -11.3, "r²SCAN-D4": -10.4, "ωB97M(2)": -13.5, "CCSD(T)": -13.7}}, "spread_across_methods_in_powers_of_ten": {"100 °C": 6.5, "200 °C": 4.9, "300 °C": 3.9, "400 °C": 3.3}, "°C_at_which_the_ceiling_on_the_forward_rate_reaches_0.01_per_s": {"ωB97M-V": "over 800", "PBE0-D3(BJ)": "over 800", "r²SCAN-D4": 785, "ωB97M(2)": "over 800", "CCSD(T)": "over 800"}, "°C_at_which_CHCCHO → CHCCO + H_alone_would_split_1%_of_10_Pa_of_its_reactant_at_equilibrium": {"ωB97M-V": "over 800", "PBE0-D3(BJ)": "over 800", "r²SCAN-D4": "over 800", "ωB97M(2)": "over 800", "CCSD(T)": "over 800"}}, "species": [{"species": "CHCCHO", "spin_in_ωB97M-V": "singlet", "in_PBE0-D3(BJ)": {"bond_lengths_Å": {"C–H": [1.06, 1.1], "C–C": [1.2, 1.44], "C–O": [1.2]}, "dipole_moment_D": 2.94, "highest_filled_level_eV": -8.24, "orbital_gap_eV": 6.0, "zero_point_energy_kJ_per_mol": 98.2, "entropy_at_298_K_J_per_mol_K": 274, "atoms_Å": "C 0.000 0.000 0.000; H 0.975 -0.238 0.356; C -1.103 0.246 -0.409; C -2.419 0.604 -0.879; H -2.692 1.661 -0.714; O -3.174 -0.167 -1.410"}}, {"species": "CHCCO", "spin_in_ωB97M-V": "doublet", "in_PBE0-D3(BJ)": {"bond_lengths_Å": {"C–H": [1.08], "C–C": [1.26, 1.3], "C–O": [1.16]}, "atoms_Å": "C 0.000 0.000 0.000; H 1.068 -0.064 -0.126; C -0.975 0.733 -0.315; C -2.141 1.278 -0.481; O -3.133 1.849 -0.691"}}, {"species": "H", "spin_in_ωB97M-V": "doublet"}], "relaxed_again_in_plane_waves": {"method": "From the same search, relaxed in rev-vdW-DF2 with the spin held, and with vibrations by finite differences. Its entropy is harmonic, at 1 bar, with softer modes raised to 50 cm⁻¹.", "species": [{"species": "CHCCHO", "in_rev-vdW-DF2": {"spin": "singlet", "entropy_at_298_K_J_per_mol_K": 277, "wavenumbers_cm⁻¹_(imaginary_as_negative)": "194 251 611 632 694 937 965 1364 1677 2125 2820 3373"}}]}, "run_times": ["search over shapes, conformers and spins, with the learned potential OrbMol-v2, 2 runs (5 to 6 atoms): 18 to 41 s each on 4 vCPUs (AMD EPYC).", "rev-vdW-DF2 relaxations and vibrations in plane waves, in the DFT code (6 atoms): 628 s on 8 vCPUs (Intel Xeon).", "single points in four functionals in plane waves, in the DFT code, 4 runs (1 to 6 atoms): 71 to 148 s each on 8 vCPUs (AMD EPYC, Intel Xeon).", "PBE0-D3(BJ) relaxations and vibrations, in the DFT code, 3 runs (1 to 6 atoms): 3 to 203 s each on 4 vCPUs (AMD EPYC, Intel Xeon).", "single points in four functionals, with PBE0's charges and bond orders, in the DFT code, 3 runs (1 to 6 atoms): 4 to 87 s each on 4 vCPUs (AMD EPYC, Intel Xeon).", "survey of the ways to fall apart, with the learned potential OrbMol-v2 (6 atoms): 19 s on 4 vCPUs (AMD EPYC).", "CCSD(T) in a triple-zeta basis, and MP2 in a quadruple-zeta one, in the DFT code (6 atoms): 14 s on 8 vCPUs (Intel Xeon).", "CCSD(T) in a triple-zeta basis, and MP2 in a quadruple-zeta one, in the DFT code, 2 runs (1 to 5 atoms): 2 to 128 s each on 4 vCPUs (AMD EPYC, Intel Xeon)."]}